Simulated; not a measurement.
{"material": "A free film of monoclinic (P2₁/c) Hf0.5Zr0.5O2 with (100) faces, 6 layers of cations thick, at its crystal's own lattice, with 4 × (H2O taken up) on each face of the cell", "series": ["A free film of Hf0.5Zr0.5O2 with faces that come from the fluorite cube's {100}, 6 layers of cations thick, at its crystal's own lattice, with 4 × (H2O taken up) on each face of the cell. What changes is the phase and its face.", "A free film of monoclinic (P2₁/c) Hf0.5Zr0.5O2 with (100) faces, 6 layers of cations thick, at its crystal's own lattice, with both faces ended alike. What changes is the ending.", "A free film of a compound in the phase monoclinic (P2₁/c) with (100) faces, 6 layers of cations thick, at its crystal's own lattice, with 4 × (H2O taken up) on each face of the cell. What changes is the compound.", "A free film of monoclinic (P2₁/c) Hf0.5Zr0.5O2 with (100) faces, 6 layers of cations thick, at its crystal's own lattice, with n × (H2O taken up) on each face of the cell. What changes is the number n."], "method": "Plane-wave PAW DFT in VASP 6.6.1, with static nuclei and a 600 eV cutoff, on a neutral periodic film of Hf6Zr6O32H16 with 14 Å of vacuum and a dipole correction. It was cut from the crystal's r²SCAN+rVV10 structure (indexed on a cell of 5.107, 5.209 and 5.268 Å at 90.0°, 99.2° and 90.0°), with a face of 5.209 × 5.268 Å at 90.0°. Hf and Zr fill alternate planes, which cross the film. Energies are on a 2×2 k-mesh that is shifted off Γ. Levels are on a 2×2 one with Γ, which can miss a band's edge, and so are HSE06's energies, as differences from r²SCAN+rVV10's. One-shot HSE06 is HSE06's energy and levels on r²SCAN+rVV10's orbitals, without self-consistency. There is no vibrational energy, substrate or electrode. The learned potential PET-MAD, with an electrostatic term of ours, relaxed 843 arrangements of a face on 1 cut of the crystal, with the inside held, and then 48 whole films. It also relaxed 3 starts made from the forms that like films take at another thickness or strain, in a smaller cell or in a like compound, or from its own with Hf and Zr exchanged. This film comes from such a start. With steps from PET-MAD, r²SCAN+rVV10 relaxed 5 structures, and this is the lowest that keeps the phase. The others ended +0.25, +0.27, +0.27 and +0.29 eV from it. No larger cell was searched, and no other phase unless this film or a like one fell into it. Every atom was free, with no symmetry. The other functionals' values are single points on that structure and on its crystal's. By our own marks, a film keeps its phase if at most a twentieth of its middle layers' bonds break, as few are new, and as vectors they lie within 0.42 Å of the crystal's on average. A bond that moves by over 1.2 Å counts as broken.", "known_errors": ["r²SCAN+rVV10's adsorption energies of water, with no vibrations, against 10 heats measured on oxides' powders: 39% off on average (our mark is 25%), and 10 are too large in size; the changes between them are 59% off (mark 50%), and 26 of 33 go the right way. This missed our marks.", "r²SCAN+rVV10's adsorption energies of water and ammonia, with no vibrations, against 6 from thermal desorption off single faces of TiO2 and MgO: 24% off on average (our mark is 25%), and 5 are too large in size; the changes between them are 40% off (mark 50%), and 6 of 6 go the right way. This met our marks.", "r²SCAN+rVV10's surface energies with water, against 7 measured on powders: 62% off on average (our mark is 25%), and 0 are too large in size; the changes between them are 92% off (mark 50%), and 13 of 17 go the right way. This missed our marks.", "The crystals' ionisation energies in HSE06, one-shot or self-consistent, against 9 from photoemission on oxides and GaN: 7% off on average (our mark is 10%), and 3 are too large in size; the changes between them are 71% off (mark 50%), and 24 of 27 go the right way. This missed our marks.", "A search with twice the effort, from another seed, found a lower form, by over 0.02 J/m², in 3 of 34 films with an ending or moved ions that keep their phase. The largest gain was 0.09 J/m², or 8% of their mean surface energy.", "The records give the forms so found, but a film with no such start may have missed as much.", "With hydrogen on the faces, the levels depend on which of several nearly tied arrangements is lowest. In 33 of our first 94 watered films with several forms, those within 0.1 eV of each other differed by over 0.5 eV in the vacuum's step, and by up to 1.9 eV, or 30% of an ionisation energy.", "In PBEsol, Quantum ESPRESSO's energies for each area differ from VASP's by 1.1% on average, in 82 of our bare films.", "On average over the 306 of our bare Hf0.5Zr0.5O2 films that had both, one-shot HSE06 differs from self-consistent HSE06 by 0.2% in the energy for each area, +0.05 eV (+0.6%) in the ionisation energy and +0.13 eV (+2.4%) in the gap."], "doubts": ["Some of these results are doubtful; see the notes after them."], "thickness_at_the_crystal's_density_nm": 1.51, "r²SCAN+rVV10_phase": "Of the 44 bonds that its middle has as cut, it has broken 0, and it has made 0 new. As vectors they lie 0.03 Å from the crystal's. The coordination there is 6.7. So it keeps its phase.", "energies": {"about": "The film's energy over that of its crystal and the gases, for the area of its two faces, so it's their mean. The cell takes up 8 H2O, as free molecules at 0 K.", "surface_energy_J_per_m2": {"r²SCAN+rVV10": -1.038, "r²SCAN": -0.951, "PBEsol": -1.033, "LDA": -1.697, "one-shot HSE06": -0.686, "HSE06": -0.7}, "the_compound's_usual_phase": "monoclinic (P2₁/c)", "the_film's_energy_over_that_phase's_crystal_and_the_gases_meV_per_cation": {"r²SCAN+rVV10": -296.3, "r²SCAN": -271.4, "PBEsol": -294.8, "LDA": -484.3, "one-shot HSE06": -195.8, "HSE06": -199.9}, "coverage": "14.58 × (H2O taken up) per nm²", "energy_of_the_change_from_the_bare_film_eV": {"for": "each (H2O taken up)", "r²SCAN+rVV10": -1.328, "r²SCAN": -1.193, "PBEsol": -1.169, "LDA": -1.547, "one-shot HSE06": -1.029, "HSE06": -1.034, "methods_agree_on_the_sign": "yes"}}, "r²SCAN+rVV10_stress": {"about": "The film's stress beyond its crystal's, as the mean of its two faces. It's positive where a face would shrink, and x is along the cell's first axis.", "surface_stress_N_per_m": {"xx": 0.35, "yy": -2.65, "xy": 0.01}}, "levels_eV": {"the_top's_vacuum_over_the_bottom's": {"r²SCAN+rVV10": 0.0, "r²SCAN": 0.0, "PBEsol": 0.0, "LDA": 0.0, "HSE06": 0.0}, "about_the_edges": "Against the vacuum beside each face. The film's own edges are its last filled and first empty levels, wherever in the film they lie. The crystal's edges are those of the bulk, placed by the mean potential at the middle layers' cations, so they leave out surface states and confinement.", "the_film's_own_edges": {"r²SCAN+rVV10": {"top": {"ionisation_energy": 6.82, "electron_affinity": 2.54}, "bottom": {"ionisation_energy": 6.82, "electron_affinity": 2.54}, "gap": 4.28}, "one-shot HSE06": {"top": {"ionisation_energy": 7.57, "electron_affinity": 2.08}, "bottom": {"ionisation_energy": 7.57, "electron_affinity": 2.08}, "gap": 5.49}, "HSE06": {"top": {"ionisation_energy": 7.56, "electron_affinity": 2.18}, "bottom": {"ionisation_energy": 7.56, "electron_affinity": 2.18}, "gap": 5.39}}, "the_crystal's_edges": {"r²SCAN+rVV10": {"top": {"ionisation_energy": 6.94, "electron_affinity": 2.67}, "bottom": {"ionisation_energy": 6.94, "electron_affinity": 2.67}, "gap": 4.27}, "one-shot HSE06": {"top": {"ionisation_energy": 7.67, "electron_affinity": 2.22}, "bottom": {"ionisation_energy": 7.67, "electron_affinity": 2.22}, "gap": 5.45}, "HSE06": {"top": {"ionisation_energy": 7.68, "electron_affinity": 2.32}, "bottom": {"ionisation_energy": 7.68, "electron_affinity": 2.32}, "gap": 5.35}}, "change_in_the_crystal's_ionisation_energy_from_the_bare_film_as_the_faces'_mean": {"r²SCAN+rVV10": -0.89, "one-shot HSE06": -0.89, "HSE06": -0.89, "methods_agree_on_the_sign": "yes"}}, "r²SCAN+rVV10_structure": {"about": "Coordinations are Hoppe's effective ones, with their weighted bond lengths. An anion's charge is Bader's, with its hydrogens'. A face's anions are those down to 1.2 Å under its outer layer of cations.", "space_group_within_0.05_A": "P2_1", "its_cut_leaves_two_like_faces": true, "the_crystal": {"coordination": 6.7, "bond_A": 2.134, "bader_charge_e": 2.66, "anions": ["4 O on 3 cations at 2.09 Å, -1.31 e", "4 O on 4 cations at 2.20 Å, -1.36 e"]}, "layers_of_cations_from_the_top": {"coordination": [6.8, 6.7, 6.7, 6.7, 6.7, 6.8], "bond_A": [2.131, 2.133, 2.133, 2.133, 2.133, 2.131], "bader_charge_e": [2.69, 2.67, 2.66, 2.66, 2.67, 2.69]}, "spacings_between_them_A": [2.783, 2.27, 2.792, 2.27, 2.783], "their_changes_from_the_crystal's_percent": [-0.3, 0.9, 0.0, 0.9, -0.3], "each_face's_anions_and_any_foreign_ones_inside": {"top": ["2 O on 3 cations at 2.08 Å, -1.29 e", "4 OH on 2 cations at 2.19 Å, -0.70 e", "2 OH2 on 0 cations, -0.01 e"], "bottom": ["2 O on 3 cations at 2.08 Å, -1.29 e", "4 OH on 2 cations at 2.19 Å, -0.70 e", "2 OH2 on 0 cations, -0.01 e"]}, "cell_A": [[5.209, 0.0, 0.0], [0.0, 5.268, 0.0], [0.0, 0.0, 34.5]], "fractional_positions": {"H": "0.7131 0.0179 0.7967; 0.7880 0.5189 0.7964; 0.7639 0.3395 0.7612; 0.7370 0.8417 0.7611; 0.3686 0.9076 0.7497; 0.1280 0.4025 0.7496; 0.9369 0.6298 0.7141; 0.5666 0.1283 0.7138; 0.0666 0.5123 0.2861; 0.4369 0.0109 0.2859; 0.6277 0.2379 0.2505; 0.8683 0.7328 0.2503; 0.2371 0.7983 0.2389; 0.2640 0.3006 0.2388; 0.2884 0.1210 0.2036; 0.2135 0.6220 0.2033", "O": "0.8518 0.3587 0.7862; 0.6492 0.8587 0.7862; 0.3201 0.8942 0.7225; 0.1780 0.3905 0.7224; 0.6980 0.2606 0.7115; 0.8075 0.7638 0.7115; 0.1861 0.7669 0.6557; 0.3126 0.2650 0.6553; 0.8164 0.0675 0.6377; 0.6805 0.5663 0.6372; 0.2588 0.0076 0.5807; 0.2457 0.5036 0.5805; 0.7452 0.9806 0.5661; 0.7589 0.4764 0.5659; 0.1586 0.8986 0.5110; 0.3366 0.3975 0.5101; 0.8367 0.2431 0.4899; 0.6588 0.7419 0.4891; 0.2589 0.1643 0.4341; 0.2452 0.6601 0.4339; 0.7457 0.1372 0.4195; 0.7588 0.6331 0.4193; 0.1806 0.0745 0.3629; 0.3161 0.5735 0.3622; 0.8127 0.3756 0.3447; 0.6864 0.8735 0.3443; 0.3076 0.8769 0.2886; 0.1980 0.3800 0.2885; 0.6778 0.2499 0.2776; 0.8202 0.7463 0.2775; 0.3522 0.2812 0.2138; 0.1496 0.7813 0.2138", "Hf": "0.0367 0.0811 0.6870; 0.5398 0.2473 0.6062; 0.0420 0.2363 0.5405; 0.5420 0.4044 0.4595; 0.0398 0.3934 0.3938; 0.5366 0.5595 0.3131", "Zr": "0.4647 0.5811 0.6869; 0.9627 0.7473 0.6063; 0.4606 0.7363 0.5404; 0.9606 0.9043 0.4596; 0.4628 0.8935 0.3937; 0.9647 0.0595 0.3131"}}, "notes_on_the_results": {"doubts": ["It lies on another cut of the crystal than the one that breaks the fewest bonds, on which it ended higher or left its phase. Like films may lie on either cut, and a difference between them can be mainly due to that.", "The bare film that its change counts from lies on another cut of the crystal, so that change includes rearranging the film from one cut to the other.", "Some of its molecules are on no cation, and can turn at little cost, so its levels and the vacuum's step are those of just one of many nearly tied arrangements."]}, "run_times": ["a crystal's r²SCAN+rVV10 relaxation in VASP, with steps from PET-MAD (12 atoms): 255 s on 16 vCPUs (AMD EPYC).", "a search of the faces with the learned potential PET-MAD, 5 runs (36 to 60 atoms): 131 to 1,289 s each on 16 vCPUs (AMD EPYC, Intel Xeon).", "a film's r²SCAN+rVV10 relaxation in VASP, with steps from PET-MAD, 8 runs (36 to 60 atoms): 414 to 806 s each on 16 vCPUs (AMD EPYC, Intel Xeon).", "relaxations with the learned potential PET-MAD, 5 runs (36 to 60 atoms): 20 to 35 s each on 8 vCPUs (AMD EPYC, Intel Xeon).", "a film's single points in VASP, in r²SCAN+rVV10, r²SCAN, PBEsol and the LDA, with Bader's charges by critic2, 2 runs (36 to 60 atoms): 462 to 738 s each on 16 vCPUs (Intel Xeon).", "a film's one-shot HSE06 single point in VASP, after one in r²SCAN+rVV10, 2 runs (36 to 60 atoms): 462 to 523 s each on 16 vCPUs (AMD EPYC, Intel Xeon).", "a film's HSE06 single point in VASP, after one in r²SCAN+rVV10, 2 runs (36 to 60 atoms): 2,430 to 5,725 s each on 32 vCPUs (AMD EPYC, Intel Xeon).", "a crystal's single points in VASP, in r²SCAN+rVV10, r²SCAN, PBEsol and the LDA, with Bader's charges by critic2 (12 atoms): 189 s on 8 vCPUs (AMD EPYC).", "a crystal's one-shot HSE06 single point in VASP, after one in r²SCAN+rVV10, 2 runs (12 atoms): 116 to 210 s each on 8 vCPUs (AMD EPYC).", "a crystal's HSE06 single point in VASP, after one in r²SCAN+rVV10 (12 atoms): 523 s on 16 vCPUs (Intel Xeon).", "a crystal's single points in VASP, in r²SCAN+rVV10, r²SCAN, PBEsol and the LDA, with Bader's charges by critic2 (12 atoms): 322 s on 16 vCPUs (AMD EPYC).", "a crystal's HSE06 single point in VASP, after one in r²SCAN+rVV10 (12 atoms): 929 s on 32 vCPUs (AMD EPYC).", "a molecule's r²SCAN+rVV10 relaxation in VASP, and its single points in the other functionals (3 atoms): 457 s on 16 vCPUs (AMD EPYC)."]}